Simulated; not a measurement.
{"formula": "ZnGa3", "space_group": "Pm-3m", "property": "relaxed structure and formation energy", "method": {"name": "r²SCAN", "program": "our DFT code", "known_error": "On alloys and other crystals with few anions or none in our tests, it missed measured formation enthalpies by 0.05 eV per atom and volumes by 1.5% on average. Its competing phases and elements may have used any of our builds. Put on one zero, their energies agreed within 0.13 meV per atom in nine of ten, but about one magnetic run in fifty ended in another state."}, "notes": ["A learned potential took the relaxation's first steps, and DFT finished it. No distortion of lower symmetry was looked for, except any that an order of spins or orbitals brings, so the crystal may be unstable against one.", "The hull is built from a list of measured and predicted phases of these elements, in the same method. Most of those were relaxed by a learned potential and then loosely by DFT, which in a few left the potential's cell as it was.", "The states at the Fermi level are averaged over about 0.1 eV.", "The formation energy is relative to hcp Zn and α-Ga.", "The relaxed crystal is itself among the listed phases, one from the Materials Project."], "values": {"formation_energy_eV_per_atom": 0.129, "energy_above_hull_meV_per_atom": 129, "cohesive_energy_eV_per_atom": 2.37, "band_gap_eV": 0.0, "states_at_fermi_level_per_eV_per_atom": 0.3, "unenhanced_sommerfeld_coefficient_mJ_per_K2_per_mol_of_atoms": 0.7, "density_g_per_cm3": 6.75, "volume_Å3_per_atom": 16.88, "magnetic_order": "none", "dimensions_of_bonding": 3, "is_polar": false, "nearest_neighbours_Å": {"Zn–Ga": 2.88}, "neighbours": {"Zn": "12 Ga at 2.88 Å [cuboctahedron]", "Ga": "4 Zn at 2.88 Å and 8 Ga at 2.88 Å [cuboctahedron]"}, "lowest_mixture_of_other_formulas": [{"formula": "Ga", "share_of_atoms": 0.75}, {"formula": "Zn", "share_of_atoms": 0.25}], "energy_above_that_mixture_meV_per_atom": 129}, "structure": {"cell": {"a": 4.072}, "sites": [["Zn", "1a", 0, 0, 0], ["Ga", "3c", 0, 0.5, 0.5]], "relaxed_in": "r²SCAN", "before_relaxation": {"source": "a calculated one from the Alexandria database", "space_group": "Pm-3m", "cell": {"a": 4.159}, "sites": [["Zn", "1a", 0, 0, 0], ["Ga", "3c", 0, 0.5, 0.5]]}}, "notes_on_the_results": {"notes": ["Only estimates put some other structures of this formula higher, so one may still be lower. They rest on stored DFT results in ABINIT's r²SCAN, shifted by a fit to the scale of our DFT code's r²SCAN. Only the shift depends on structures that a learned potential relaxed. The nearest are in space groups P-6m2 and P6_3/mmc, and are estimated to lie about 25 and 30 meV per atom higher.", "No moments survive from a start with parallel spins."]}, "run_times": {"relaxation_and_ground_state": ["The learned potential PET-MAD, first guess at the structure, which DFT may not use (4 atoms): 12 s on 4 vCPUs (AMD EPYC).", "Our DFT code, r²SCAN single point, 3 runs (4 atoms): from 6 s (500 k-points, light settings) to 8 s (128 k-points, spin-polarised) on 4 vCPUs (Intel Xeon), summing to 21 s.", "Our DFT code, r²SCAN relaxation, 2 runs (4 atoms, 4 steps): 10 s (9×9×9 k-mesh) and 19 s (3,456 k-points) on 4 vCPUs (Intel Xeon).", "Our DFT code, r²SCAN single point with band energies (4 atoms, 686 k-points, bands at 140 k-points): 10 s on 4 vCPUs (Intel Xeon).", "Together these used 4.8 vCPU-minutes."]}}